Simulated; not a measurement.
{"formula": "Tl2Sr3I8", "space_group": "C2/m", "property": "phonon spectrum", "method": {"name": "harmonic phonons by finite displacements in r²SCAN+rVV10", "program": "The DFT code for the forces and phonopy 4.13 for the interpolation, with our own scripts for the force constants and sums", "known_error": "In our tests of r²SCAN on insulators without moments, the highest optical frequency at Γ, without any longitudinal shift, was typically 1.3% from the measured one (91 crystals) and the entropy at 298 K 1.2% (62), with nine in ten within about 6 and 4%, but one soft polar mode was 30% too low."}, "notes": ["The force constants are from frozen waves at 6 distinct wavevectors, on a superlattice that is at least 16 Å across.", "The LO–TO splitting is from Born charges and ε∞ found by perturbation theory with r²SCAN.", "The optical frequencies at Γ are without the shift of the longitudinal modes.", "The sums over the modes are given whether or not the crystal survives to each temperature, and leave out anharmonicity and thermal expansion.", "An instability between the calculated wavevectors could be missed, as could a weak one to a uniform strain.", "The Debye temperature is that of a Debye spectrum with the same mean frequency, and can lie far from the usual one, which rests on the sound waves.", "The dispersion's lines are in the reciprocal axes of the conventional cell, and run from Γ up to the wave that doubles the primitive cell. A point with * is interpolated, which is least sure for the lowest branches, and can make a real mode imaginary. At ζ = 0 the longitudinal modes have their shift for that direction.", "Wavevectors q are in the reciprocal axes of the conventional cell.", "The vibrations are calculated without spin–orbit coupling, which can shift them with such heavy atoms.", "The remaining notes are on the crystal's structure and ground state.", "Without spin–orbit coupling, the gap in r²SCAN+rVV10 of a halide of Tl or Pb is typically about 10% too narrow.", "With spin–orbit coupling a gap in r²SCAN+rVV10 is usually too narrow, so it needn't be nearer the real one than the gap without."], "caution": "Some of these results are doubtful; see the notes after them.", "values": {"has_imaginary_modes": null, "highest_frequency_cm-1": 159, "optical_frequencies_at_gamma_cm-1": [22, 23, 24, 25, 29, 36, 36, 40, 44, 45, 46, 51, 52, 53, 53, 54, 60, 65, 70, 71, 71, 77, 78, 78, 82, 89, 93, 116, 117, 119, 119, 124, 129, 137, 138, 140], "highest_longitudinal_frequency_at_gamma_cm-1": 158, "frequencies_at_zone_boundary_cm-1": {"q = (1/2, 1/2, 1/2)": [9, 20, 21, 22, 24, 25, 27, 29, 34, 36, 39, 40, 43, 50, 51, 53, 53, 55, 56, 59, 61, 69, 70, 72, 74, 76, 84, 85, 89, 93, 116, 118, 123, 128, 128, 129, 135, 138, 145], "q = (1, 0, 0)": [12, 15, 18, 21, 25, 28, 31, 31, 32, 35, 42, 43, 44, 44, 46, 49, 51, 57, 57, 65, 65, 68, 72, 73, 74, 77, 80, 84, 88, 93, 116, 117, 118, 119, 123, 130, 140, 143, 158], "q = (1/2, 1/2, 0)": [13, 15, 18, 20, 22, 30, 31, 32, 33, 34, 39, 40, 48, 48, 50, 51, 52, 55, 55, 56, 69, 70, 71, 73, 76, 77, 80, 82, 90, 92, 114, 119, 124, 129, 130, 131, 136, 138, 143], "q = (0, 0, 1/2)": [15, 16, 20, 20, 21, 24, 24, 32, 34, 34, 37, 43, 46, 50, 51, 51, 52, 53, 55, 57, 65, 65, 68, 74, 78, 82, 83, 86, 91, 92, 115, 118, 119, 123, 132, 132, 135, 140, 143], "q = (1, 0, 1/2)": [16, 16, 16, 19, 22, 23, 24, 27, 33, 36, 37, 45, 46, 48, 49, 50, 52, 54, 59, 64, 65, 67, 68, 72, 75, 78, 81, 84, 89, 92, 115, 118, 119, 119, 127, 136, 136, 143, 150]}, "dispersion_cm-1": {"(ζ, 0, 0)": {"ζ = 0": [0, 0, 0, 23, 23, 24, 25, 29, 36, 36, 40, 45, 45, 46, 52, 52, 53, 54, 60, 64, 65, 71, 71, 71, 78, 78, 78, 82, 89, 93, 116, 117, 119, 119, 124, 129, 138, 139, 159], "ζ = 1/2*": [8, 11, 20, 21, 23, 26, 27, 28, 34, 35, 37, 41, 46, 46, 50, 51, 53, 56, 59, 64, 65, 71, 71, 72, 75, 78, 79, 84, 89, 93, 116, 117, 118, 119, 124, 129, 139, 141, 158], "ζ = 1": [12, 15, 18, 21, 25, 28, 31, 31, 32, 35, 42, 43, 44, 44, 46, 49, 51, 57, 57, 65, 65, 68, 72, 73, 74, 77, 80, 84, 88, 93, 116, 117, 118, 119, 123, 130, 140, 143, 158]}, "(0, ζ, 0)": {"ζ = 0": [0, 0, 0, 22, 23, 24, 25, 29, 36, 36, 40, 44, 45, 46, 51, 53, 53, 54, 57, 60, 65, 70, 71, 72, 77, 78, 78, 82, 89, 93, 116, 119, 119, 124, 126, 137, 139, 140, 146], "ζ = 1/2*": [10, 15, 20, 20, 23, 26, 31, 32, 32, 36, 41, 43, 45, 47, 51, 52, 53, 53, 56, 58, 69, 69, 71, 74, 76, 76, 79, 82, 89, 92, 114, 119, 124, 128, 130, 132, 134, 139, 143], "ζ = 1": [12, 15, 18, 21, 25, 28, 31, 31, 32, 35, 42, 43, 44, 44, 46, 49, 51, 57, 57, 65, 65, 68, 72, 73, 74, 77, 80, 84, 88, 93, 116, 117, 118, 119, 123, 130, 140, 143, 158]}, "(0, 0, ζ)": {"ζ = 0": [0, 0, 0, 23, 23, 24, 25, 29, 36, 36, 40, 45, 46, 46, 52, 52, 53, 54, 55, 60, 65, 71, 71, 71, 77, 78, 78, 82, 89, 93, 116, 117, 119, 124, 129, 136, 139, 140, 147], "ζ = 1/4*": [9, 10, 19, 22, 24, 25, 27, 29, 30, 35, 37, 42, 48, 49, 50, 51, 54, 55, 55, 59, 65, 66, 69, 74, 78, 78, 83, 84, 90, 92, 116, 117, 119, 121, 132, 134, 137, 140, 144], "ζ = 1/2": [15, 16, 20, 20, 21, 24, 24, 32, 34, 34, 37, 43, 46, 50, 51, 51, 52, 53, 55, 57, 65, 65, 68, 74, 78, 82, 83, 86, 91, 92, 115, 118, 119, 123, 132, 132, 135, 140, 143]}}, "density_of_states": {"bin_width_cm-1": 10, "percent_of_modes": [1, 6, 12, 9, 8, 13, 7, 10, 7, 3, 0, 6, 6, 7, 4, 0]}, "mean_frequency_cm-1": 69, "mean_frequency_by_element_cm-1": {"Tl": 39, "Sr": 106, "I": 62}, "debye_temperature_of_the_mean_frequency_K": 132, "widest_gap_cm-1": 21, "branch_groups": [{"branches": 30, "range_cm-1": [0, 93], "kinetic_energy_percent": {"I": 72, "Tl": 20}}, {"branches": 9, "range_cm-1": [114, 159], "kinetic_energy_percent": {"Sr": 74, "I": 25}}], "zero_point_energy_meV_per_atom": 12.8, "vibrational_free_energy_meV_per_atom": {"50 K": 9, "100 K": -4, "200 K": -46, "298 K": -99, "600 K": -309, "1000 K": -648}, "vibrational_entropy_J_per_K_mol_atoms": {"50 K": 17.1, "100 K": 31.3, "200 K": 47.7, "298 K": 57.4, "600 K": 74.8, "1000 K": 87.5}, "isochoric_heat_capacity_J_per_K_mol_atoms": {"50 K": 17.8, "100 K": 22.6, "200 K": 24.3, "298 K": 24.6, "600 K": 24.9, "1000 K": 24.9}, "isochoric_specific_heat_at_298_K_J_per_g_K": 0.19, "mean_on_site_force_constant_N_per_m": {"Tl": 22, "Sr": 67, "I": 36}, "rms_displacement_along_one_axis_at_298_K_Å": null, "rms_displacement_along_one_axis_at_0_K_Å": null, "rms_displacement_by_axis_at_298_K_Å": null}, "structure": {"cell": {"a": 17.141, "b": 9.405, "c": 8.138, "beta": 108.31}, "sites": [["Tl", "4i", 0.2606, 0, 0.8394], ["Sr", "2a", 0, 0, 0], ["Sr", "4h", 0, 0.2598, 0.5], ["I", "4i", 0.112, 0, 0.4103], ["I", "4i", 0.379, 0, 0.5659], ["I", "8j", 0.1146, 0.2414, 0.9053]], "relaxed_in": "r²SCAN+rVV10", "starting_structure": "a calculated one from the Alexandria database"}, "ground_state": {"method": "r²SCAN+rVV10", "program": "dft", "energy_above_hull_meV_per_atom": 56, "magnetic_order": "none"}, "notes_on_the_results": {"notes": ["The zone's boundary is listed only where a wave doubles the cell. The softest mode there has 69% of its kinetic energy on I, 17% on Tl and 14% on Sr. I moves furthest.", "A mode at Γ or on the zone's boundary is too soft, beside the calculation's noise, to be sure of its frequency or that it's real, so the displacements are unsettled and may be far off, and the sums at 50 to 200 K are less sure than the rest."]}, "run_times": {"this_property": ["r²SCAN+rVV10 single point (13 atoms, 32 k-points): 40 s on 4 vCPUs (Intel Xeon).", "r²SCAN+rVV10 single point, 105 runs: from 17 s (13 atoms, 32 k-points) to 71 s (26 atoms, 16 k-points) on 16 vCPUs (Intel Xeon), summing to 70 min.", "r²SCAN DFPT permittivity and Born charges with their ground state (13 atoms, 24 k-points, further k-points of its own for the field's response): 29 s on 16 vCPUs (Intel Xeon).", "phonopy, phonon spectrum and thermal properties from given force constants (13 atoms): 3 s on 4 vCPUs (AMD EPYC).", "phonopy, phonon density of states from given force constants (13 atoms): 2 s on 4 vCPUs (AMD EPYC).", "phonopy, phonon dispersion from given force constants (13 atoms): 1 s on 4 vCPUs (AMD EPYC).", "Together these used 19 vCPU-hours."]}}